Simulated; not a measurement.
{"material": "amorphous SiO₂/largely crystalline HfO₂ with an oxide layer of 75% Al and 25% Ac", "family": "dipole layers between amorphous silica and largely crystalline hafnia", "design": {"dopant": "Ac", "codopant": "Al", "share": 75}, "added_cations_1e14_per_cm2": {"Ac": 1.81, "Al": 5.44}, "method": "Learned potentials made this structure. NEP89 quenched the two films, and PET-MAD relaxed them, and then, with every mass set to 25 u, melted the middle of the stack at 5000 K, held it at 3200 K for 4.5 ps, cooled it to 1400 K in 9 ps and then to 100 K, and relaxed it. r²SCAN at 500 eV (PAW, Γ point, dipole correction) then relaxed it for up to 12 steps, towards 0.12 eV/Å. Atoms tagged 0 stayed where the potentials put them, and those tagged 2 moved as one body. The undoped stacks' and crystalline oxides' values were calculated beforehand in the DFT code, with the same PAW files. A threshold shift is the vacuum step of a blank, which is the same stack with a layer of HfO₂, less this stack's.", "check_against_measurements": "This method missed its check: for six elements, differences between mean shifts were 0.32 V off, where 0.25 was allowed and predicting no change gives 0.44. That supports a large change's direction, and not its size. The other quantities are unchecked. No measured shift was compared for Ac. Measured with Al alone, in other stacks: +40 mV for each 10¹⁴/cm² (Suarez-Segovia et al., IEEE Electron Device Letters), and +0.12 V for 0.56 nm of its oxide (Zheng et al., IEEE Transactions on Electron Devices, 2022).", "limits": "There is no silicon channel, gate metal or fixed charge, and the layer was put at the interface by hand. The potentials have no explicit long-range electrostatics. PET-MAD's energies favour large dipoles more than r²SCAN's do, so it probably exaggerates differences between layers. The slab's free faces can set its gap. The melt's height is fixed by an assumed volume for each oxide, which the added thickness mostly repeats.", "note": "This is one small glass. Its step scatters from glass to glass by 0.6 to 1.2 V, depending on the layer, so only the mean of many is a prediction. A state's shares are as the DFT code divides it among the atoms, and another division would give other shares.", "zero_of_the_shifts": "The blank only adds HfO₂ to HfO₂, which should shift nothing, yet its vacuum step lies 0.26 ± 0.05 V from that of the stack with no layer, for an unknown cause. So the zero of these shifts is unsure by about that much, and those from the blank were mostly more negative than the measured ones. This layer's mean shift is negative from the blank and positive from the stack with no layer, so the calculation doesn't show which way it moves a threshold.", "threshold_shift_of_all_cells_V": {"mean": -0.082, "standard_error": 0.082, "cells": 128, "mean_from_the_stack_with_no_layer": 0.183}, "r2SCAN": {"vacuum_step_hafnia_less_silica_eV": -2.41, "slab_gap_eV": 2.844, "highest_filled_state_shares": {"O": 0.95, "Si": 0.03, "Hf": 0.0, "Al": 0.0, "Ac": 0.01}, "lowest_empty_state_shares": {"O": 0.47, "Si": 0.0, "Hf": 0.52, "Al": 0.01, "Ac": 0.0}, "threshold_shift_V": 0.552, "largest_force_left_eV_per_angstrom": 0.116, "dopants": {"Ac": {"effective_coordination_number": 5.66, "oxygen_bond_angstrom": 2.569, "share_of_its_oxygens_on_Si": 0.58, "share_of_its_oxygens_on_Hf": 0.42}, "Al": {"effective_coordination_number": 4.2, "oxygen_bond_angstrom": 1.795, "share_of_its_oxygens_on_Si": 0.33, "share_of_its_oxygens_on_Hf": 0.75}}, "Si_O_Si_bridges": 42, "oxygens_on_one_Si": 12, "O_O_bonds": 0}, "structure_from_the_learned_potentials": {"cell_angstrom": [10.5, 10.5, 29.0], "elements": "O O Si O Si O O O O O Si Si O O O O O O O Si O O Si O O O O O Si O O O O Si O Si O Si O O Si O O O Si O O O Si O Si Si Si Si Si O O O O O O O O O Si Si Si Si O Si O Si Hf O O O Hf Hf O O O O O O Hf Hf O O O O O O O O O O O O O O O Hf Hf O O Hf Hf O O Hf Hf O O O Hf O O Hf Hf Hf O Hf O O O O O Hf O O Hf Hf O Hf O O O O Hf Hf O O Hf Hf Al O O Al O O O Al Al O Ac O Ac Al O O Al O O O", "tags": "00010011011110000011101100110101000001010110010010111111110011111000000011221221212122212111122122222211211112222122112211212112221121111212111211111111111111111111", "positions_angstrom": [[3.497, 2.172, 6.384], [4.709, 10.22, 8.712], [0.591, 2.062, 8.746], [7.531, 2.595, 9.442], [2.102, 1.363, 6.395], [1.678, 7.81, 5.287], [10.38, 4.586, 12.51], [5.124, 0.545, 11.408], [9.574, 1.588, 8.403], [7.024, 9.019, 12.235], [6.99, 4.027, 9.869], [9.227, 5.447, 11.732], [5.577, 3.794, 10.674], [1.025, 2.388, 5.729], [9.637, 4.157, 6.478], [4.038, 8.484, 5.939], [7.383, 0.137, 8.354], [5.687, 0.768, 6.544], [4.093, 6.199, 11.08], [4.295, 3.38, 9.698], [9.95, 6.16, 10.486], [10.448, 8.305, 9.02], [4.412, 10.092, 10.328], [7.982, 4.582, 11.028], [1.365, 6.654, 7.667], [8.922, 6.267, 8.098], [8.506, 6.374, 12.8], [2.26, 7.329, 9.836], [2.509, 8.99, 6.045], [8.276, 8.142, 10.192], [2.26, 10.498, 5.519], [0.846, 1.859, 10.322], [4.19, 7.248, 8.315], [8.236, 1.189, 9.222], [9.948, 6.637, 5.752], [6.011, 10.142, 7.686], [7.526, 5.428, 6.058], [3.567, 6.365, 9.544], [5.747, 3.474, 6.459], [4.809, 8.538, 10.664], [4.978, 2.168, 6.999], [7.957, 8.56, 14.551], [5.758, 6.745, 12.847], [4.911, 2.234, 8.642], [9.001, 5.64, 6.606], [9.539, 9.213, 12.486], [5.216, 6.1, 6.419], [1.629, 1.094, 7.943], [0.038, 3.884, 13.97], [0.963, 3.523, 8.106], [4.567, 7.514, 11.955], [9.342, 7.198, 9.397], [2.26, 1.454, 11.024], [2.466, 2.008, 14.09], [9.472, 8.977, 14.131], [3.669, 4.766, 9.061], [3.787, 8.426, 12.991], [10.088, 4.938, 15.142], [6.573, 4.87, 8.512], [2.074, 9.091, 7.597], [3.235, 2.699, 10.669], [2.803, 0.024, 10.485], [8.479, 0.318, 10.612], [2.028, 1.494, 12.623], [8.337, 9.351, 11.337], [6.244, 4.941, 6.905], [4.938, 7.596, 6.947], [1.471, 7.997, 8.593], [6.199, 8.6, 7.219], [1.042, 6.544, 6.068], [1.518, 5.007, 5.784], [0.704, 3.779, 6.504], [9.7, 5.917, 19.198], [5.888, 7.053, 17.726], [6.318, 6.588, 21.898], [9.818, 4.065, 21.708], [4.929, 8.996, 17.413], [8.068, 5.472, 22.19], [8.064, 9.352, 23.644], [6.593, 4.5, 17.73], [6.318, 4.063, 21.706], [6.333, 1.943, 19.006], [2.818, 6.587, 21.9], [8.604, 7.737, 19.473], [4.567, 5.473, 22.19], [1.066, 0.225, 22.176], [8.071, 6.913, 23.71], [7.803, 5.478, 20.016], [9.817, 1.344, 21.89], [2.082, 0.836, 15.131], [4.229, 3.115, 19.594], [7.661, 3.416, 15.29], [0.141, 10.198, 17.615], [4.565, 9.353, 23.648], [4.568, 6.912, 23.713], [1.116, 2.381, 19.178], [6.315, 9.316, 21.695], [4.566, 4.099, 23.659], [9.818, 6.59, 21.888], [4.565, 1.657, 23.705], [9.818, 9.319, 21.693], [6.318, 8.062, 23.281], [6.113, 3.965, 19.552], [4.259, 0.242, 20.014], [2.818, 9.313, 21.694], [8.11, 4.832, 16.542], [9.842, 2.009, 18.264], [3.249, 10.324, 17.764], [9.308, 3.974, 18.288], [1.066, 5.473, 22.189], [9.818, 8.06, 23.275], [1.068, 4.099, 23.661], [1.067, 1.656, 23.707], [5.082, 5.697, 20.033], [2.818, 8.062, 23.281], [2.817, 1.34, 21.889], [6.431, 9.243, 18.842], [2.826, 4.43, 16.206], [9.818, 2.806, 23.288], [6.317, 2.806, 23.286], [0.034, 2.079, 16.453], [2.76, 9.534, 19.574], [8.066, 4.099, 23.663], [7.028, 5.981, 15.271], [2.816, 4.063, 21.705], [2.733, 5.101, 18.163], [4.436, 5.257, 15.54], [4.566, 0.224, 22.174], [1.063, 6.912, 23.71], [6.317, 1.34, 21.892], [8.458, 1.572, 15.091], [4.399, 1.502, 18.252], [8.067, 1.657, 23.709], [9.966, 9.305, 19.297], [0.953, 5.269, 20.06], [6.912, 1.384, 13.935], [1.695, 6.344, 16.391], [1.066, 9.352, 23.647], [2.334, 3.785, 19.649], [8.067, 0.226, 22.175], [5.672, 0.372, 17.096], [3.386, 2.779, 17.058], [6.567, 7.263, 19.594], [2.817, 2.806, 23.284], [5.566, 6.582, 15.994], [1.674, 3.524, 14.442], [9.835, 10.404, 14.9], [0.629, 0.451, 16.05], [0.747, 7.604, 18.919], [0.007, 7.897, 14.723], [1.031, 10.316, 20.095], [7.281, 7.499, 13.288], [2.117, 6.784, 18.094], [8.205, 1.198, 17.113], [5.946, 3.869, 13.622], [5.04, 8.246, 15.625], [5.173, 10.264, 13.613], [7.135, 0.466, 18.365], [3.425, 7.897, 18.548], [9.769, 2.506, 13.894], [0.059, 6.554, 15.773], [9.468, 6.348, 17.201], [8.635, 0.366, 19.492], [4.029, 2.429, 14.122]]}, "structure_after_r2SCAN": {"cell_angstrom": [10.5, 10.5, 29.0], "elements": "O O Si O Si O O O O O Si Si O O O O O O O Si O O Si O O O O O Si O O O O Si O Si O Si O O Si O O O Si O O O Si O Si Si Si Si Si O O O O O O O O O Si Si Si Si O Si O Si Hf O O O Hf Hf O O O O O O Hf Hf O O O O O O O O O O O O O O O Hf Hf O O Hf Hf O O Hf Hf O O O Hf O O Hf Hf Hf O Hf O O O O O Hf O O Hf Hf O Hf O O O O Hf Hf O O Hf Hf Al O O Al O O O Al Al O Ac O Ac Al O O Al O O O", "tags": "00010011011110000011101100110101000001010110010010111111110011111000000011221221212122212111122122222211211112222122112211212112221121111212111211111111111111111111", "positions_angstrom": [[3.497, 2.172, 6.384], [4.709, 10.22, 8.712], [0.591, 2.062, 8.746], [7.557, 2.614, 9.454], [2.102, 1.363, 6.395], [1.678, 7.81, 5.287], [10.453, 4.739, 12.366], [5.135, 0.609, 11.303], [9.574, 1.588, 8.403], [7.007, 9.025, 12.264], [6.997, 4.037, 9.856], [9.208, 5.537, 11.684], [5.571, 3.805, 10.643], [1.025, 2.388, 5.729], [9.637, 4.157, 6.478], [4.038, 8.484, 5.939], [7.383, 0.137, 8.354], [5.687, 0.768, 6.544], [4.118, 6.225, 11.07], [4.289, 3.389, 9.66], [9.904, 6.225, 10.432], [10.448, 8.305, 9.02], [4.406, 10.102, 10.303], [7.939, 4.638, 11.041], [1.365, 6.654, 7.667], [8.922, 6.267, 8.098], [8.519, 6.442, 12.782], [2.262, 7.333, 9.836], [2.509, 8.99, 6.045], [8.206, 8.191, 10.119], [2.26, 10.498, 5.519], [0.831, 1.854, 10.32], [4.19, 7.248, 8.315], [8.236, 1.189, 9.222], [9.948, 6.637, 5.752], [6.011, 10.142, 7.686], [7.526, 5.428, 6.058], [3.568, 6.374, 9.542], [5.747, 3.474, 6.459], [4.846, 8.563, 10.629], [4.978, 2.168, 6.999], [8.059, 8.718, 14.524], [5.776, 6.78, 12.81], [4.911, 2.234, 8.642], [9.001, 5.64, 6.606], [9.544, 9.266, 12.354], [5.216, 6.1, 6.419], [1.629, 1.094, 7.943], [0.075, 4.045, 13.816], [0.963, 3.523, 8.106], [4.596, 7.565, 11.927], [9.294, 7.253, 9.356], [2.263, 1.46, 10.978], [2.492, 2.2, 13.986], [9.518, 9.161, 13.993], [3.67, 4.781, 9.047], [3.778, 8.476, 12.926], [10.12, 5.13, 14.969], [6.573, 4.87, 8.512], [2.074, 9.091, 7.597], [3.212, 2.719, 10.609], [2.795, 0.018, 10.47], [8.421, 0.349, 10.617], [2.085, 1.546, 12.576], [8.269, 9.364, 11.302], [6.244, 4.941, 6.905], [4.938, 7.596, 6.947], [1.471, 7.997, 8.593], [6.199, 8.6, 7.219], [1.042, 6.544, 6.068], [1.518, 5.007, 5.784], [0.704, 3.779, 6.504], [9.644, 6.186, 18.903], [5.866, 7.321, 17.501], [6.263, 6.903, 21.541], [9.763, 4.38, 21.351], [4.894, 9.253, 17.158], [8.012, 5.788, 21.833], [8.008, 9.667, 23.287], [6.517, 4.791, 17.374], [6.263, 4.379, 21.349], [6.294, 2.24, 18.672], [2.762, 6.903, 21.543], [8.562, 8.014, 19.176], [4.512, 5.789, 21.833], [1.011, 0.54, 21.819], [8.015, 7.228, 23.353], [7.74, 5.768, 19.688], [9.762, 1.66, 21.533], [2.1, 1.069, 15.054], [4.217, 3.343, 19.364], [7.705, 3.678, 15.0], [0.063, 10.5, 17.375], [4.51, 9.668, 23.291], [4.512, 7.227, 23.356], [1.033, 2.702, 18.938], [6.259, 9.631, 21.338], [4.51, 4.414, 23.302], [9.762, 6.906, 21.531], [4.51, 1.972, 23.348], [9.762, 9.634, 21.336], [6.263, 8.378, 22.924], [6.052, 4.264, 19.201], [4.18, 0.495, 19.68], [2.762, 9.629, 21.337], [8.116, 5.069, 16.265], [9.785, 2.277, 18.005], [3.19, 10.581, 17.452], [9.211, 4.248, 18.014], [1.011, 5.788, 21.832], [9.762, 8.376, 22.918], [1.013, 4.414, 23.304], [1.012, 1.972, 23.35], [5.012, 5.976, 19.725], [2.762, 8.377, 22.924], [2.761, 1.655, 21.532], [6.416, 9.54, 18.551], [2.817, 4.723, 15.971], [9.762, 3.122, 22.931], [6.262, 3.121, 22.93], [-0.011, 2.355, 16.219], [2.636, 9.796, 19.214], [8.011, 4.414, 23.306], [7.059, 6.333, 15.052], [2.76, 4.379, 21.348], [2.868, 5.416, 17.927], [4.454, 5.475, 15.326], [4.51, 0.539, 21.817], [1.007, 7.227, 23.353], [6.262, 1.655, 21.535], [8.427, 1.79, 14.816], [4.349, 1.754, 17.978], [8.012, 1.972, 23.352], [9.889, 9.599, 19.027], [0.952, 5.598, 19.676], [6.895, 1.591, 13.698], [1.684, 6.544, 16.222], [1.01, 9.667, 23.29], [2.347, 4.052, 19.291], [8.012, 0.542, 21.818], [5.613, 0.631, 16.796], [3.203, 3.077, 16.957], [6.537, 7.593, 19.329], [2.762, 3.121, 22.927], [5.549, 6.791, 15.803], [1.693, 3.719, 14.268], [9.842, 10.641, 14.668], [0.586, 0.715, 15.827], [0.783, 7.99, 18.677], [0.131, 8.152, 14.568], [0.957, 10.659, 19.777], [7.294, 7.518, 13.422], [2.111, 7.025, 17.918], [8.166, 1.445, 16.842], [5.909, 4.116, 13.342], [5.035, 8.45, 15.409], [5.143, 10.413, 13.532], [7.078, 0.747, 18.06], [3.425, 8.161, 18.3], [9.807, 2.678, 13.681], [0.084, 6.768, 15.545], [9.466, 6.622, 16.95], [8.539, 0.655, 19.256], [4.032, 2.655, 14.032]]}, "run_times": ["melt and quench of 2 cells with the learned potential PET-MAD, 64 runs (164 atoms): 2,962 to 7,570 s each on 4 vCPUs (AMD EPYC).", "r²SCAN relaxation, 128 runs (164 atoms): 256 to 1,338 s each on 16 vCPUs (AMD EPYC, Intel Xeon).", "HSE06 single point, 4 runs (164 atoms): 573 to 1,251 s each on 16 vCPUs (AMD EPYC, Intel Xeon)."]}